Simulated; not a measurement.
{"series": "On NiF₂(110), one Ni atom takes one I after another", "what_changes": "their number", "about": "These values are gathered from the members' own records, and the series may have further members that aren't given here. A pair of members is compared in the methods that have both. The methods disagree on it if two put it in opposite orders, each by more than any stated margin, and it's otherwise too close to tell if one is within that margin. Signs are counted likewise. A percentage is null where the mean size is within the margin. Agreement between methods doesn't show that they're right.", "quantities": [{"quantity": "the energy to take up the last ligand from its acid, in eV", "methods_and_checks": ["A model of a step in thermal atomic layer etching. Materials and reagents are varied systematically, so this pair needn't be a known or workable etch. Each value is the energy of its equation's right side less the left, so a large positive one is a very unfavourable step. What isn't in square brackets is a gas. Each gas is the one written molecule, though some would condense or form dimers, as those of Al and Ga do strongly. Plane-wave PAW DFT, with no zero-point terms. Learned potentials proposed the structures, r²SCAN+rVV10 converged them, and any other method is a single point on those. RPBE has no dispersion term, so can put a state that dispersion binds, as it does a large adsorbed molecule, far too high. This sort missed our check against the temperatures at which chlorosilanes and TiCl₄ begin to etch fluoride powders, which tests only an order. Over 17 cases, the energy of an atom's whole removal from one flat face in r²SCAN+rVV10 put 28 of 38 like pairs (74%) in the measured order, where the mark was 75% and chance gives 50%. Those cases rest on seven slabs, and no other ligand or sort of surface was tested. With two or more ligands on the atom, one search alone can miss a far lower form. "], "members": [{"member": "1", "note": "[surface] + HI → [Ni with 1 I] + HF.", "r²SCAN+rVV10": -0.42, "HSE06-D3(BJ)": -0.49, "rev-vdW-DF2": -0.62, "RPBE": -0.31, "ωB97M-V": -0.41}, {"member": "2", "note": "[Ni with 1 I] + HI → [Ni with 2 I] + HF.", "r²SCAN+rVV10": -0.01, "HSE06-D3(BJ)": -0.1, "rev-vdW-DF2": -0.32, "RPBE": 0.19, "ωB97M-V": 0.09}], "agreement": {"margin": 0.03, "all methods but RPBE": {"on_each_member's_sign": {"agree": 1, "disagree": 1}, "on_each_pair's_order": {"agree": 1, "disagree": 0}}, "all methods": {"on_each_member's_sign": {"agree": 1, "disagree": 1}, "on_each_pair's_order": {"agree": 1, "disagree": 0}}, "HSE06-D3(BJ) against r²SCAN+rVV10": {"on_each_member's_sign": {"agree": 1, "disagree": 0, "too_close_to_tell": 1}, "on_each_pair's_order": {"agree": 1, "disagree": 0}, "mean_difference": -0.08, "mean_absolute_difference_as_percent_of_the_mean_size": 37.2, "mean_absolute_difference_in_changes_between_members_as_percent_of_their_mean_size": 4.9}, "rev-vdW-DF2 against r²SCAN+rVV10": {"on_each_member's_sign": {"agree": 1, "disagree": 0, "too_close_to_tell": 1}, "on_each_pair's_order": {"agree": 1, "disagree": 0}, "mean_difference": -0.255, "mean_absolute_difference_as_percent_of_the_mean_size": 118.6, "mean_absolute_difference_in_changes_between_members_as_percent_of_their_mean_size": 26.8}, "ωB97M-V against r²SCAN+rVV10": {"on_each_member's_sign": {"agree": 1, "disagree": 0, "too_close_to_tell": 1}, "on_each_pair's_order": {"agree": 1, "disagree": 0}, "mean_difference": 0.055, "mean_absolute_difference_as_percent_of_the_mean_size": 25.6, "mean_absolute_difference_in_changes_between_members_as_percent_of_their_mean_size": 22.0}, "RPBE against r²SCAN+rVV10": {"on_each_member's_sign": {"agree": 1, "disagree": 0, "too_close_to_tell": 1}, "on_each_pair's_order": {"agree": 1, "disagree": 0}, "mean_difference": 0.155, "mean_absolute_difference_as_percent_of_the_mean_size": 72.1, "mean_absolute_difference_in_changes_between_members_as_percent_of_their_mean_size": 22.0}}}, {"quantity": "the energy for the atom to leave with its ligands, in eV", "methods_and_checks": ["A model of a step in thermal atomic layer etching. Materials and reagents are varied systematically, so this pair needn't be a known or workable etch. Each value is the energy of its equation's right side less the left, so a large positive one is a very unfavourable step. What isn't in square brackets is a gas. Each gas is the one written molecule, though some would condense or form dimers, as those of Al and Ga do strongly. Plane-wave PAW DFT, with no zero-point terms. Learned potentials proposed the structures, r²SCAN+rVV10 converged them, and any other method is a single point on those. RPBE has no dispersion term, so can put a state that dispersion binds, as it does a large adsorbed molecule, far too high. This sort missed our check against the temperatures at which chlorosilanes and TiCl₄ begin to etch fluoride powders, which tests only an order. Over 17 cases, the energy of an atom's whole removal from one flat face in r²SCAN+rVV10 put 28 of 38 like pairs (74%) in the measured order, where the mark was 75% and chance gives 50%. Those cases rest on seven slabs, and no other ligand or sort of surface was tested. With two or more ligands on the atom, one search alone can miss a far lower form. "], "members": [{"member": "1", "note": "[Ni with 1 I] → [vacancy] + NiFI. In r²SCAN+rVV10 the vacancy can heal by 0.9 eV. HSE06-D3(BJ) is less sure here.", "r²SCAN+rVV10": 5.14, "HSE06-D3(BJ)": 4.76, "rev-vdW-DF2": 3.8, "RPBE": 2.14, "ωB97M-V": 5.19}, {"member": "2", "note": "[Ni with 2 I] → [vacancy] + NiI₂. In r²SCAN+rVV10 the vacancy can heal by 0.9 eV. HSE06-D3(BJ) is less sure here.", "r²SCAN+rVV10": 4.29, "HSE06-D3(BJ)": 3.96, "rev-vdW-DF2": 3.24, "RPBE": 1.08, "ωB97M-V": 4.35}], "agreement": {"margin": 0.03, "all methods but RPBE": {"on_each_member's_sign": {"agree": 2, "disagree": 0}, "on_each_pair's_order": {"agree": 1, "disagree": 0}}, "all methods": {"on_each_member's_sign": {"agree": 2, "disagree": 0}, "on_each_pair's_order": {"agree": 1, "disagree": 0}}, "HSE06-D3(BJ) against r²SCAN+rVV10": {"on_each_member's_sign": {"agree": 2, "disagree": 0}, "on_each_pair's_order": {"agree": 1, "disagree": 0}, "mean_difference": -0.355, "mean_absolute_difference_as_percent_of_the_mean_size": 7.5, "mean_absolute_difference_in_changes_between_members_as_percent_of_their_mean_size": 5.9}, "rev-vdW-DF2 against r²SCAN+rVV10": {"on_each_member's_sign": {"agree": 2, "disagree": 0}, "on_each_pair's_order": {"agree": 1, "disagree": 0}, "mean_difference": -1.19, "mean_absolute_difference_as_percent_of_the_mean_size": 25.3, "mean_absolute_difference_in_changes_between_members_as_percent_of_their_mean_size": 34.1}, "ωB97M-V against r²SCAN+rVV10": {"on_each_member's_sign": {"agree": 2, "disagree": 0}, "on_each_pair's_order": {"agree": 1, "disagree": 0}, "mean_difference": 0.055, "mean_absolute_difference_as_percent_of_the_mean_size": 1.2, "mean_absolute_difference_in_changes_between_members_as_percent_of_their_mean_size": 1.2}, "RPBE against r²SCAN+rVV10": {"on_each_member's_sign": {"agree": 2, "disagree": 0}, "on_each_pair's_order": {"agree": 1, "disagree": 0}, "mean_difference": -3.1, "mean_absolute_difference_as_percent_of_the_mean_size": 65.9, "mean_absolute_difference_in_changes_between_members_as_percent_of_their_mean_size": 24.7}}}, {"quantity": "the energy of the whole removal from this site, in eV", "methods_and_checks": ["A model of a step in thermal atomic layer etching. Materials and reagents are varied systematically, so this pair needn't be a known or workable etch. Each value is the energy of its equation's right side less the left, so a large positive one is a very unfavourable step. What isn't in square brackets is a gas. Each gas is the one written molecule, though some would condense or form dimers, as those of Al and Ga do strongly. Plane-wave PAW DFT, with no zero-point terms. Learned potentials proposed the structures, r²SCAN+rVV10 converged them, and any other method is a single point on those. RPBE has no dispersion term, so can put a state that dispersion binds, as it does a large adsorbed molecule, far too high. This sort missed our check against the temperatures at which chlorosilanes and TiCl₄ begin to etch fluoride powders, which tests only an order. Over 17 cases, the energy of an atom's whole removal from one flat face in r²SCAN+rVV10 put 28 of 38 like pairs (74%) in the measured order, where the mark was 75% and chance gives 50%. Those cases rest on seven slabs, and no other ligand or sort of surface was tested. With two or more ligands on the atom, one search alone can miss a far lower form. "], "members": [{"member": "1", "note": "[surface] + HI → [vacancy] + NiFI + HF. In r²SCAN+rVV10 the vacancy can heal by 0.9 eV. HSE06-D3(BJ) is less sure here.", "r²SCAN+rVV10": 4.72, "HSE06-D3(BJ)": 4.26, "rev-vdW-DF2": 3.17, "RPBE": 1.83, "ωB97M-V": 4.78}, {"member": "2", "note": "[surface] + 2 HI → [vacancy] + NiI₂ + 2 HF. In r²SCAN+rVV10 the vacancy can heal by 0.9 eV. HSE06-D3(BJ) is less sure here.", "r²SCAN+rVV10": 3.86, "HSE06-D3(BJ)": 3.37, "rev-vdW-DF2": 2.3, "RPBE": 0.97, "ωB97M-V": 4.03}], "agreement": {"margin": 0.03, "all methods but RPBE": {"on_each_member's_sign": {"agree": 2, "disagree": 0}, "on_each_pair's_order": {"agree": 1, "disagree": 0}}, "all methods": {"on_each_member's_sign": {"agree": 2, "disagree": 0}, "on_each_pair's_order": {"agree": 1, "disagree": 0}}, "HSE06-D3(BJ) against r²SCAN+rVV10": {"on_each_member's_sign": {"agree": 2, "disagree": 0}, "on_each_pair's_order": {"agree": 1, "disagree": 0}, "mean_difference": -0.475, "mean_absolute_difference_as_percent_of_the_mean_size": 11.1, "mean_absolute_difference_in_changes_between_members_as_percent_of_their_mean_size": 3.5}, "rev-vdW-DF2 against r²SCAN+rVV10": {"on_each_member's_sign": {"agree": 2, "disagree": 0}, "on_each_pair's_order": {"agree": 1, "disagree": 0}, "mean_difference": -1.55, "mean_absolute_difference_as_percent_of_the_mean_size": 36.2, "mean_absolute_difference_in_changes_between_members_as_percent_of_their_mean_size": 1.2}, "ωB97M-V against r²SCAN+rVV10": {"on_each_member's_sign": {"agree": 2, "disagree": 0}, "on_each_pair's_order": {"agree": 1, "disagree": 0}, "mean_difference": 0.115, "mean_absolute_difference_as_percent_of_the_mean_size": 2.7, "mean_absolute_difference_in_changes_between_members_as_percent_of_their_mean_size": 12.8}, "RPBE against r²SCAN+rVV10": {"on_each_member's_sign": {"agree": 2, "disagree": 0}, "on_each_pair's_order": {"agree": 1, "disagree": 0}, "mean_difference": -2.89, "mean_absolute_difference_as_percent_of_the_mean_size": 67.4, "mean_absolute_difference_in_changes_between_members_as_percent_of_their_mean_size": 0.0}}}, {"quantity": "the energy of the whole removal from the bulk crystal, in eV", "methods_and_checks": ["A model of a step in thermal atomic layer etching. Materials and reagents are varied systematically, so this pair needn't be a known or workable etch. Each value is the energy of its equation's right side less the left, so a large positive one is a very unfavourable step. What isn't in square brackets is a gas. Each gas is the one written molecule, though some would condense or form dimers, as those of Al and Ga do strongly. Plane-wave PAW DFT, with no zero-point terms. Learned potentials proposed the structures, r²SCAN+rVV10 converged them, and any other method is a single point on those. RPBE has no dispersion term, so can put a state that dispersion binds, as it does a large adsorbed molecule, far too high. This sort missed our check against the temperatures at which chlorosilanes and TiCl₄ begin to etch fluoride powders, which tests only an order. Over 17 cases, the energy of an atom's whole removal from one flat face in r²SCAN+rVV10 put 28 of 38 like pairs (74%) in the measured order, where the mark was 75% and chance gives 50%. Those cases rest on seven slabs, and no other ligand or sort of surface was tested. With two or more ligands on the atom, one search alone can miss a far lower form. "], "members": [{"member": "1", "note": "[Ni's share of the crystal] + HI → NiFI + HF.", "r²SCAN+rVV10": 2.76, "HSE06-D3(BJ)": 2.45, "rev-vdW-DF2": 1.65, "RPBE": 0.74, "ωB97M-V": 2.79}, {"member": "2", "note": "[Ni's share of the crystal] + 2 HI → NiI₂ + 2 HF.", "r²SCAN+rVV10": 1.89, "HSE06-D3(BJ)": 1.55, "rev-vdW-DF2": 0.78, "RPBE": -0.12, "ωB97M-V": 2.04}], "agreement": {"margin": 0.03, "all methods but RPBE": {"on_each_member's_sign": {"agree": 2, "disagree": 0}, "on_each_pair's_order": {"agree": 1, "disagree": 0}}, "all methods": {"on_each_member's_sign": {"agree": 1, "disagree": 1}, "on_each_pair's_order": {"agree": 1, "disagree": 0}}, "HSE06-D3(BJ) against r²SCAN+rVV10": {"on_each_member's_sign": {"agree": 2, "disagree": 0}, "on_each_pair's_order": {"agree": 1, "disagree": 0}, "mean_difference": -0.325, "mean_absolute_difference_as_percent_of_the_mean_size": 14.0, "mean_absolute_difference_in_changes_between_members_as_percent_of_their_mean_size": 3.4}, "rev-vdW-DF2 against r²SCAN+rVV10": {"on_each_member's_sign": {"agree": 2, "disagree": 0}, "on_each_pair's_order": {"agree": 1, "disagree": 0}, "mean_difference": -1.11, "mean_absolute_difference_as_percent_of_the_mean_size": 47.7, "mean_absolute_difference_in_changes_between_members_as_percent_of_their_mean_size": 0.0}, "ωB97M-V against r²SCAN+rVV10": {"on_each_member's_sign": {"agree": 2, "disagree": 0}, "on_each_pair's_order": {"agree": 1, "disagree": 0}, "mean_difference": 0.09, "mean_absolute_difference_as_percent_of_the_mean_size": 3.9, "mean_absolute_difference_in_changes_between_members_as_percent_of_their_mean_size": 13.8}, "RPBE against r²SCAN+rVV10": {"on_each_member's_sign": {"agree": 1, "disagree": 1}, "on_each_pair's_order": {"agree": 1, "disagree": 0}, "mean_difference": -2.01, "mean_absolute_difference_as_percent_of_the_mean_size": 86.7, "mean_absolute_difference_in_changes_between_members_as_percent_of_their_mean_size": 1.1}}}, {"quantity": "the energy to take up the last ligand from another reagent, in eV", "methods_and_checks": ["A model of a step in thermal atomic layer etching. Materials and reagents are varied systematically, so this pair needn't be a known or workable etch. Each value is the energy of its equation's right side less the left, so a large positive one is a very unfavourable step. What isn't in square brackets is a gas. Each gas is the one written molecule, though some would condense or form dimers, as those of Al and Ga do strongly. Plane-wave PAW DFT, with no zero-point terms. Learned potentials proposed the structures, r²SCAN+rVV10 converged them, and any other method is a single point on those. RPBE has no dispersion term, so can put a state that dispersion binds, as it does a large adsorbed molecule, far too high. This sort missed our check against the temperatures at which chlorosilanes and TiCl₄ begin to etch fluoride powders, which tests only an order. Over 17 cases, the energy of an atom's whole removal from one flat face in r²SCAN+rVV10 put 28 of 38 like pairs (74%) in the measured order, where the mark was 75% and chance gives 50%. Those cases rest on seven slabs, and no other ligand or sort of surface was tested. With two or more ligands on the atom, one search alone can miss a far lower form. "], "members": [{"member": "1", "note": "[surface] + SiI₄ → [Ni with 1 I] + SiFI₃.", "r²SCAN+rVV10": -0.99, "HSE06-D3(BJ)": -0.86, "rev-vdW-DF2": -1.12, "RPBE": -0.79, "ωB97M-V": -0.99}, {"member": "2", "note": "[Ni with 1 I] + SiI₄ → [Ni with 2 I] + SiFI₃.", "r²SCAN+rVV10": -0.58, "HSE06-D3(BJ)": -0.47, "rev-vdW-DF2": -0.82, "RPBE": -0.29, "ωB97M-V": -0.48}], "agreement": {"margin": 0.03, "all methods but RPBE": {"on_each_member's_sign": {"agree": 2, "disagree": 0}, "on_each_pair's_order": {"agree": 1, "disagree": 0}}, "all methods": {"on_each_member's_sign": {"agree": 2, "disagree": 0}, "on_each_pair's_order": {"agree": 1, "disagree": 0}}, "HSE06-D3(BJ) against r²SCAN+rVV10": {"on_each_member's_sign": {"agree": 2, "disagree": 0}, "on_each_pair's_order": {"agree": 1, "disagree": 0}, "mean_difference": 0.12, "mean_absolute_difference_as_percent_of_the_mean_size": 15.3, "mean_absolute_difference_in_changes_between_members_as_percent_of_their_mean_size": 4.9}, "rev-vdW-DF2 against r²SCAN+rVV10": {"on_each_member's_sign": {"agree": 2, "disagree": 0}, "on_each_pair's_order": {"agree": 1, "disagree": 0}, "mean_difference": -0.185, "mean_absolute_difference_as_percent_of_the_mean_size": 23.6, "mean_absolute_difference_in_changes_between_members_as_percent_of_their_mean_size": 26.8}, "ωB97M-V against r²SCAN+rVV10": {"on_each_member's_sign": {"agree": 2, "disagree": 0}, "on_each_pair's_order": {"agree": 1, "disagree": 0}, "mean_difference": 0.05, "mean_absolute_difference_as_percent_of_the_mean_size": 6.4, "mean_absolute_difference_in_changes_between_members_as_percent_of_their_mean_size": 24.4}, "RPBE against r²SCAN+rVV10": {"on_each_member's_sign": {"agree": 2, "disagree": 0}, "on_each_pair's_order": {"agree": 1, "disagree": 0}, "mean_difference": 0.245, "mean_absolute_difference_as_percent_of_the_mean_size": 31.2, "mean_absolute_difference_in_changes_between_members_as_percent_of_their_mean_size": 22.0}}}, {"quantity": "the energy of the whole removal from this site by that reagent, in eV", "methods_and_checks": ["A model of a step in thermal atomic layer etching. Materials and reagents are varied systematically, so this pair needn't be a known or workable etch. Each value is the energy of its equation's right side less the left, so a large positive one is a very unfavourable step. What isn't in square brackets is a gas. Each gas is the one written molecule, though some would condense or form dimers, as those of Al and Ga do strongly. Plane-wave PAW DFT, with no zero-point terms. Learned potentials proposed the structures, r²SCAN+rVV10 converged them, and any other method is a single point on those. RPBE has no dispersion term, so can put a state that dispersion binds, as it does a large adsorbed molecule, far too high. This sort missed our check against the temperatures at which chlorosilanes and TiCl₄ begin to etch fluoride powders, which tests only an order. Over 17 cases, the energy of an atom's whole removal from one flat face in r²SCAN+rVV10 put 28 of 38 like pairs (74%) in the measured order, where the mark was 75% and chance gives 50%. Those cases rest on seven slabs, and no other ligand or sort of surface was tested. With two or more ligands on the atom, one search alone can miss a far lower form. "], "members": [{"member": "1", "note": "[surface] + SiI₄ → [vacancy] + NiFI + SiFI₃. In r²SCAN+rVV10 the vacancy can heal by 0.9 eV. HSE06-D3(BJ) is less sure here.", "r²SCAN+rVV10": 4.15, "HSE06-D3(BJ)": 3.89, "rev-vdW-DF2": 2.67, "RPBE": 1.35, "ωB97M-V": 4.21}, {"member": "2", "note": "[surface] + 2 SiI₄ → [vacancy] + NiI₂ + 2 SiFI₃. In r²SCAN+rVV10 the vacancy can heal by 0.9 eV. HSE06-D3(BJ) is less sure here.", "r²SCAN+rVV10": 2.72, "HSE06-D3(BJ)": 2.62, "rev-vdW-DF2": 1.3, "RPBE": 0.0, "ωB97M-V": 2.88}], "agreement": {"margin": 0.03, "all methods but RPBE": {"on_each_member's_sign": {"agree": 2, "disagree": 0}, "on_each_pair's_order": {"agree": 1, "disagree": 0}}, "all methods": {"on_each_member's_sign": {"agree": 1, "disagree": 0, "too_close_to_tell": 1}, "on_each_pair's_order": {"agree": 1, "disagree": 0}}, "HSE06-D3(BJ) against r²SCAN+rVV10": {"on_each_member's_sign": {"agree": 2, "disagree": 0}, "on_each_pair's_order": {"agree": 1, "disagree": 0}, "mean_difference": -0.18, "mean_absolute_difference_as_percent_of_the_mean_size": 5.2, "mean_absolute_difference_in_changes_between_members_as_percent_of_their_mean_size": 11.2}, "rev-vdW-DF2 against r²SCAN+rVV10": {"on_each_member's_sign": {"agree": 2, "disagree": 0}, "on_each_pair's_order": {"agree": 1, "disagree": 0}, "mean_difference": -1.45, "mean_absolute_difference_as_percent_of_the_mean_size": 42.2, "mean_absolute_difference_in_changes_between_members_as_percent_of_their_mean_size": 4.2}, "ωB97M-V against r²SCAN+rVV10": {"on_each_member's_sign": {"agree": 2, "disagree": 0}, "on_each_pair's_order": {"agree": 1, "disagree": 0}, "mean_difference": 0.11, "mean_absolute_difference_as_percent_of_the_mean_size": 3.2, "mean_absolute_difference_in_changes_between_members_as_percent_of_their_mean_size": 7.0}, "RPBE against r²SCAN+rVV10": {"on_each_member's_sign": {"agree": 1, "disagree": 0, "too_close_to_tell": 1}, "on_each_pair's_order": {"agree": 1, "disagree": 0}, "mean_difference": -2.76, "mean_absolute_difference_as_percent_of_the_mean_size": 80.3, "mean_absolute_difference_in_changes_between_members_as_percent_of_their_mean_size": 5.6}}}]}